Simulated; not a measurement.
{"formula": "YSeCl", "space_group": "Pmmn", "property": "relaxed structure and formation energy", "method": {"name": "r²SCAN+rVV10", "program": "dft", "known_error": "On layered crystals in our tests, it missed measured formation enthalpies by 0.08 eV per atom and volumes by 1.9% on average. Its competing phases and elements may have used any of our builds. Put on one zero, their energies agreed within 0.13 meV per atom in nine of ten, but about one magnetic run in fifty ended in another state."}, "notes": ["The hull is built from a list of measured and predicted phases of these elements, in the same method. Most of those were relaxed by a learned potential and then loosely by DFT, which in a few left the potential's cell as it was.", "In our tests the cohesive energies of 22 transition metals missed by 0.4 eV per atom on average, and a compound carries its elements' errors in proportion.", "The gap in r²SCAN+rVV10 is typically 20 to 30% too narrow, by our tests."], "caution": "Some of these results are doubtful; see the notes after them.", "values": {"formation_energy_eV_per_atom": -2.409, "energy_above_hull_meV_per_atom": 11, "cohesive_energy_eV_per_atom": 5.2, "band_gap_eV": 2.66, "gap_is_direct": false, "least_direct_gap_eV": 2.72, "density_g_per_cm3": 3.94, "volume_Å3_per_atom": 28.53, "magnetic_order": "none", "dimensions_of_bonding": 2, "is_polar": false, "nearest_neighbours_Å": {"Y–Cl": 2.66, "Y–Se": 2.83}, "neighbours": {"Y": "2 Cl at 2.66 Å and 4 Se (2 at 2.83 and 2 at 2.87 Å) [YCl₂Se₄ octahedron, angles 85 to 99°]", "Se": "4 Y (2 at 2.83 and 2 at 2.87 Å)", "Cl": "2 Y at 2.66 Å (99° apart)"}, "lowest_mixture_of_other_formulas": [{"formula": "Y2Se3", "space_group": "Fddd", "share_of_atoms": 0.556, "formation_energy_eV_per_atom": -2.192, "structure_is_from": "the Materials Project"}, {"formula": "YCl3", "space_group": "Cmcm", "share_of_atoms": 0.444, "formation_energy_eV_per_atom": -2.705, "structure_is_from": "our own calculations"}], "energy_above_that_mixture_meV_per_atom": 11}, "structure": {"origin_choice": 2, "cell": {"a": 4.042, "b": 5.61, "c": 7.55}, "sites": [["Y", "2a", 0.25, 0.25, 0.1571], ["Se", "2b", 0.25, 0.75, 0.1121], ["Cl", "2b", 0.25, 0.75, 0.6137]], "relaxed_in": "r²SCAN+rVV10", "before_relaxation": {"source": "a calculated one, made by putting other elements into a structure from the Materials Project or the Crystallography Open Database and relaxing it with the learned potential PET-OMat", "space_group": "Pmmn", "origin_choice": 2, "cell": {"a": 4.06, "b": 5.656, "c": 8.533}, "sites": [["Y", "2a", 0.25, 0.25, 0.1393], ["Se", "2b", 0.25, 0.75, 0.1005], ["Cl", "2b", 0.25, 0.75, 0.657]]}}, "notes_on_the_results": {"notes": ["DFT reaches this structure both by itself and after a learned potential has taken the relaxation's first steps. No distortion of lower symmetry was looked for, except any that an order of spins or orbitals brings, so the crystal may be unstable against one.", "Through its 4 Se and 2 Cl, Y shares edges with 6 Y, and corners with 2 Y (Y–Se–Y 166°).", "The strongest bonds, judged by their lengths, form layers, and the shortest contact between those is Se–Cl at 3.79 Å.", "The formation energy is relative to hcp Y (ferromagnetic in r²SCAN+rVV10, unlike the real metal; the moments lower that metal by about 40 meV per Y atom), trigonal Se and Cl₂ molecules.", "The YCl₃ in the mixture lies 29 meV per atom below a measured form, which is in space group C2/m (COD 1528118).", "Learned potentials relaxed some other structures of this formula and put them higher, and DFT didn't calculate them, so one may still be lower. The nearest is in space group Pnma, and is estimated to lie about 40 meV per atom higher.", "The relaxed crystal is itself among the listed phases, one from Alexandria.", "No moments survive from a start with parallel spins.", "The band gap is indirect, from the zone-boundary point k = (0, 0, 0.5) to a point near k = (0.44, 0.06, 0). The least direct gap lies at Γ. Here k is in the reciprocal axes of the conventional cell."]}, "run_times": {"relaxation_and_ground_state": ["The learned potential PET-MAD, first guess at the structure, which DFT may not use (6 atoms): 23 s on 4 vCPUs (Intel Xeon).", "r²SCAN+rVV10 single point, 2 runs (6 atoms, 48 k-points, spin-polarised): 11 to 12 s each on 4 vCPUs (Intel Xeon).", "r²SCAN+rVV10 relaxation, 3 runs (6 atoms): from 8 s (48 k-points, 7 steps) to 12 s (36 k-points, 6 steps) on 4 vCPUs (Intel Xeon), summing to 30 s.", "r²SCAN+rVV10 relaxation (6 atoms, 210 k-points, 2 steps): 10 s on 16 vCPUs (Intel Xeon).", "r²SCAN+rVV10 single point with band energies, 3 runs (6 atoms, 48 k-points): from 5 s (bands at 19 k-points) to 12 s (bands at 89 k-points) on 4 vCPUs, summing to 22 s.", "Together these used 9.2 vCPU-minutes."]}}